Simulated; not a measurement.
{"formula": "BaMgBiF", "space_group": "P4/nmm", "property": "point defect", "of": {"defect": "F vacancy"}, "method": {"name": "r²SCAN+rVV10 supercell at one k-point, searched from several starting structures in PBEsol, corrected for its size, and set against HSE06's band edges", "program": "VASP 6.6.1, with our DFT code for the band edges and the permittivity, and pydefect 0.10.1 for the correction", "known_error": "Seven anion vacancies' levels were 0.6 eV from measured ones on average; formation energies were 0.5 eV off for Schottky and Frenkel pairs, nearly all in halides, and a like calculation of neutral oxygen vacancies was 0.8 eV off."}, "notes": ["Charges from +1 to −1 were calculated, in a supercell of 48 atoms whose images lie 10.4 Å apart. There, at one mean-value k-point, away from Γ, VASP relaxed five defect structures with PBEsol, and then, with r²SCAN+rVV10, the best at each charge that the defect held. A relaxation stops, often at its first step in the second functional, once it is predicted to gain under 4 meV more in the first or 8 meV in the second, and that gain is counted. One that runs out of steps may have up to 50 meV left. The size correction (after Kumagai and Oba) uses a static permittivity of 14.4 to 15.7 by axis.", "The remaining notes are on the crystal's structure and ground state.", "Without spin–orbit coupling, the gap in r²SCAN+rVV10 of a compound of Pb, Bi or Po can be far wider than the real one, as it is in PbTe and Bi₂Te₃.", "With spin–orbit coupling a gap in r²SCAN+rVV10 is usually too narrow, so it needn't be nearer the real one than the gap without."], "structure": {"origin_choice": 2, "cell": {"a": 4.656, "c": 9.748}, "sites": [["Ba", "2c", 0.25, 0.25, 0.3655], ["Mg", "2a", 0.75, 0.25, 0], ["Bi", "2c", 0.25, 0.25, 0.8156], ["F", "2b", 0.75, 0.25, 0.5]], "relaxed_in": "r²SCAN+rVV10", "starting_structure": "a calculated one, made by putting other elements into a structure from the Materials Project or the Crystallography Open Database and relaxing it with the learned potential PET-OMat"}, "values": {"host_band_gap_eV": 1.5, "stable_charges": [1, 0], "transition_levels": [{"charges": "+1/0", "above_valence_band_eV": 1.01, "below_conduction_band_eV": 0.49}], "formation_energy_with_fermi_level_at_valence_band_top_eV": {"+1": -0.41, "0": 0.6}, "formation_energy_with_fermi_level_in_mid_gap_eV": 0.34, "growth_for_these_energies": {"favours_the_defect": "most", "chemical_potentials_from_elements_at_0_K_eV": {"F": -5.92}, "in_equilibrium_with": ["elemental Mg", "solid Ba₂MgBi₂ (structure by analogy)"]}, "opposite_growth": {"chemical_potentials_from_elements_at_0_K_eV": {"F": -5.4}, "in_equilibrium_with": ["solid Ba₂Mg₃F₁₀ from the Materials Project", "solid Ba₂Bi₃ from the Materials Project", "solid Ba₂Mg₇F₁₈ (structure by analogy)"], "adds_to_formation_energy_eV": 0.52}, "unpaired_electrons": {"+1": 0, "0": 1}, "capture_of_a_carrier": {"charge_before": 0, "captures": "hole", "zero_phonon_line_eV": 1.01, "relaxation_energy_eV": 0.32, "mean_phonon_energy_meV": 17, "huang_rhys_factor": 18.4, "classical_barrier_to_nonradiative_capture_eV": 0.38, "emission_peak_if_radiative_eV": 0.69, "emission_width_at_300_K_eV": 0.31}}, "ground_state": {"method": "r²SCAN+rVV10", "program": "our DFT code", "energy_above_hull_meV_per_atom": 0, "magnetic_order": "none"}, "notes_on_the_results": {"notes": ["Aligned by the mean electrostatic potential, HSE06's valence-band top lies 0.17 eV below r²SCAN+rVV10's, and its conduction-band bottom 0.04 eV above r²SCAN+rVV10's, whose gap is 1.29 eV with the supercell's settings. These values leave out spin–orbit coupling, which narrows the ground state's gap by 0.56 eV. Unless it is said below, a deep level stays put while those edges move, so its depth changes by that edge's shift.", "At a charge of +1, its 4 nearest Ba (at first 2.67 Å away) move about 0.2 Å outwards. At a charge of 0, with one unpaired electron and 79% of the atoms' spin on four Ba, its 4 nearest Ba (at first 2.67 Å away) move about 0.05 Å outwards.", "At a charge of 0 the defect can capture a hole from the valence-band top, which frees 1.01 eV. The atoms then move, by 4.1 amu^½ Å in mass-weighted distance, and give 0.32 eV to phonons, so the emission peaks at 0.69 eV. Of that relaxation, 0.13 eV is the correction for the cell's size, mostly for the ions' polarisation beyond it. The motion and its forces are only those within the cell. By the forces that set off that motion, the phonons' mean energy is 17 meV, and so the Huang–Rhys factor is 18. That makes the band 0.17 eV wide at half its height in the cold, and 0.31 eV at 300 K. The two states' parabolas cross 0.38 eV up, which is the classical barrier to capture without light. Any error in HSE06's gap passes into these energies. Stiff modes rule the phonons' mean energy, so the Huang–Rhys factor is a lower bound. In our tests in GaN, this method's emission peaks were 0.15 to 0.9 eV too low.", "F₂ is taken as no richer than at 1000 K and 1 bar, and all else is at 0 K. With the Fermi level less than 0.41 eV above the valence-band top its energy is below zero, so it would form until it had pushed the Fermi level back."]}, "run_times": {"this_property": ["Our DFT code, r²SCAN single point, 2 runs (8 atoms): 9 s (75 k-points) and 16 s (192 k-points) on 4 vCPUs (AMD EPYC).", "Our DFT code, r²SCAN single point with band energies, 2 runs (8 atoms, 75 k-points): 7 s (bands at 3 k-points) and 25 s (bands at 58 k-points) on 4 vCPUs (AMD EPYC).", "Our DFT code, HSE06 single point (8 atoms, 64 k-points): 24 s on 16 vCPUs (AMD EPYC).", "Our DFT code, r²SCAN single point with band energies (8 atoms, 147 k-points, bands at 4 k-points): 11 s on 4 vCPUs (AMD EPYC).", "Our DFT code, r²SCAN DFPT Γ-point phonons, permittivity and Born charges with their ground state (8 atoms, 100 k-points, 500-point k-mesh for the density and further k-points of its own for the field's response): 59 s on 16 vCPUs (AMD EPYC).", "pydefect, finite-size charge corrections, 6 runs: 2 s each on 4 vCPUs (AMD EPYC), summing to 12 s.", "Its runs, timed or not, include those on the perfect crystal, and any on an element, but not those behind its hull of competing phases."]}}